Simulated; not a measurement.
{"formula": "Sr3Pt4Ga2", "space_group": "C2/m", "property": "plasma frequency and Fermi velocity", "method": {"name": "r²SCAN", "program": "Our DFT code and BoltzTraP2 26.3.1", "known_error": "In our tests on 28 metals, its plasma frequencies missed the measured ones by 13% in the median and were mostly too high, most of all in the magnets Fe and FeSn, at 1.7 and 2.6 times the measured."}, "notes": ["BoltzTraP2 interpolated the bands from 845 irreducible k-points. The sums over the Fermi surface are at 300 K, without spin–orbit coupling. The plasma frequency is Drude's, unscreened. All electrons are taken to have one mean free path λ, which isn't calculated. Correlations that make electrons heavier are left out."], "structure": {"cell": {"a": 11.259, "b": 4.39, "c": 8.708, "beta": 108.72}, "sites": [["Sr", "2a", 0, 0, 0], ["Sr", "4i", 0.3747, 0, 0.3018], ["Pt", "4i", 0.1048, 0, 0.4264], ["Pt", "4i", 0.2812, 0, 0.9231], ["Ga", "4i", 0.3244, 0, 0.6611]], "relaxed_in": "r²SCAN", "starting_structure": "a calculated one from the Alexandria database"}, "values": {"plasma_frequency_eV": 3.3, "rms_fermi_velocity_1e5_m_per_s": 5.17, "resistivity_times_mean_free_path_1e-16_ohm_m2": 25.0, "lowest_plasma_frequency_eV": 2.36, "highest_plasma_frequency_eV": 4.0, "resistivity_times_mean_free_path_along_best_axis_1e-16_ohm_m2": 18.0, "resistivity_times_mean_free_path_along_worst_axis_1e-16_ohm_m2": 42.8}, "ground_state": {"method": "r²SCAN", "program": "our DFT code", "energy_above_hull_meV_per_atom": 46, "magnetic_order": "none"}, "repeats": [{"of": "a sum over the Fermi surface", "report": ["Fermi surface at 300 K, on the structure that our DFT code relaxed, by BoltzTraP2 on VASP's bands in r²SCAN without spin–orbit coupling.", "The plasma frequency is 4.00 eV along b, 3.33 at 13° from [10−1] and 2.36 at 2° from [101], with a root mean square of 3.30. The root-mean-square velocity is 5.17 × 10⁵ m/s. On its own k-mesh and at 300 K, this sum has 0.35 states per eV and atom at the Fermi level.", "With one mean free path for all electrons, the resistivity times that path is 18.0 × 10⁻¹⁶ Ω m² along b, 24.4 at 9° from [10−1] and 42.8 at 6° from [101], with a harmonic mean of 25.0.", "Each run chooses its own uniform k-mesh, which here has 3,240 points, so part of any difference from another run may be the mesh's."], "run_times": {"this_calculation": ["BoltzTraP2, band interpolation and Boltzmann transport, 3 runs (9 atoms): from 3 s (4 bands, 128 irreducible k-points) to 5 s (5 bands, 845 irreducible k-points) on 4 vCPUs (Intel Xeon), summing to 12 s."]}}], "notes_on_the_results": {"notes": ["The plasma frequency is 4.00 eV along b, 3.32 at 13° from [10−1] and 2.36 at 3° from [101], with a root mean square of 3.30. On their own k-mesh, these sums have 0.35 states per eV and atom at the Fermi level.", "The resistivity times λ is 18.0 × 10⁻¹⁶ Ω m² along b, 24.4 at 9° from [10−1] and 42.8 at 6° from [101], with a harmonic mean of 25.0.", "The remaining notes are on the crystal's structure and ground state.", "Another structure of this formula, one from Alexandria in space group C2/m too but with its atoms arranged differently, lies 17 meV per atom below the crystal."]}, "run_times": {"this_property": ["Our DFT code, r²SCAN single point with band energies, 5 runs (9 atoms, 240 k-points): from 12 s (bands at 264 k-points) to 23 s (bands at 128 k-points) on 16 vCPUs, summing to 83 s.", "BoltzTraP2, band interpolation and Boltzmann transport, 3 runs (9 atoms): from 3 s (4 bands, 128 irreducible k-points) to 5 s (5 bands, 845 irreducible k-points) on 4 vCPUs (Intel Xeon), summing to 12 s.", "Together these used 23 vCPU-minutes."]}}